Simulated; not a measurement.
{"formula": "Zn4MnSe4S", "space_group": "Imm2", "property": "lattice thermal conductivity", "of": {"temperature_K": 300}, "method": {"name": "the phonons' Boltzmann equation with three-phonon, four-phonon and isotope scattering but none by spins, and wave-like tunnelling between branches, on forces from r²SCAN", "program": "The DFT code, phono3py 4.13 and FourPhonon 1.3, with our own scripts for the force constants", "known_error": "In our test of r²SCAN near 300 K on 44 crystals that are bonded in three dimensions, it lay typically 13% above single crystals' measured values and 50% above polycrystals', and one in ten was off by a factor of 2. None of those was a metal or a magnet, or held hydrogen."}, "notes": ["Se and S are ordered here on sites with like surroundings, over which a real sample may mix them at random. The conductivity is the ordered model's. Scattering by disorder is left out, so the disordered alloy's may be several times lower, above all where it mixes unlike masses.", "The conductivity is a mean over directions, for the perfect lattice as it is at 0 K, whether or not that survives to this temperature.", "The force constants were fitted to the forces in 70 randomly displaced supercells, with Born charges found by perturbation theory with PBEsol+U, on the crystal as relaxed in that, with a U of 3.9 eV on Mn.", "The strongest bonds set the cubic forces' share, which says little of a loosely held atom.", "The carriers' medians are weighted by the heat that each mode carries, and that of the free path needn't be the product of the other two. These medians follow whichever modes still carry the heat, so more scattering can raise them.", "Branches are counted from the lowest at each wavevector.", "The phonons' mesh has 990 wavevectors, and a listed mode's share of the heat is that of all its equivalent wavevectors together. The modes nearest Γ also stand for the longer waves that the mesh misses, so their shares, and those of the lowest frequencies, depend on the mesh.", "Tunnelling between branches is in the conductivity, and is left out of the shares of the heat and of the medians.", "An element's sites are numbered in the order in which the structure lists them.", "The heat capacity and the diffusivity too are the vibrations' alone.", "Wavevectors q are in the reciprocal axes of the conventional cell. After ≡ comes the shortest equivalent one.", "The remaining notes are on the crystal's structure and ground state.", "r²SCAN can choose the wrong magnetic order, or give one to a crystal that really has none."], "caution": "The crystal's structure or ground state is in some doubt; see the notes after the results.", "values": {"conductivity_W_per_m_K": 12, "conductivity_by_axis_W_per_m_K": {"a": 14, "b": 11, "c": 13}, "isotopically_pure_conductivity_W_per_m_K": 13, "conductivity_in_100_nm_grains_W_per_m_K": 5.4, "conductivity_by_axis_within_one_100_nm_grain_W_per_m_K": {"a": 6.6, "b": 4.2, "c": 5.3}, "frequency_below_which_heat_is_carried_in_100_nm_grains_cm-1": {"50%": 58, "90%": 132}, "percent_of_heat_by_the_lowest_three_branches_in_100_nm_grains": 52, "lattice_thermal_diffusivity_mm2_per_s": 7.2, "isochoric_heat_capacity_MJ_per_m3_K": 1.73, "heat_carriers": {"median_free_path_nm": 210, "median_speed_km_per_s": 2.3, "median_lifetime_ps": 83, "percent_of_heat_capacity_that_carries_half_the_heat": 0.74}, "frequency_below_which_heat_is_carried_cm-1": {"50%": 38, "90%": 94}, "percent_of_heat_by_frequency_cm-1": {"0 to 20": 15, "20 to 40": 38, "40 to 60": 23, "60 to 80": 11, "80 to 100": 4, "100 to 120": 4, "120 to 140": 1, "over 140": 4}, "percent_of_heat_by_branch": {"1": 28, "2": 23, "3": 24, "4": 5, "5": 3, "6": 2, "7 to 30": 16}, "modes_that_carry_the_most_heat": [{"branch": 3, "at": "q = (1/15, 1/3, 0)", "equivalent_wavevectors": 4, "frequency_cm-1": 33, "speed_km_per_s": 4.1, "lifetime_ps": 200, "percent_of_heat": 3.4}, {"branch": 3, "at": "q = (0, 1/3, 0)", "equivalent_wavevectors": 2, "frequency_cm-1": 26, "speed_km_per_s": 4.5, "lifetime_ps": 220, "percent_of_heat": 2.6}, {"branch": 3, "at": "q = (1/15, 1/3, 1/11)", "equivalent_wavevectors": 8, "frequency_cm-1": 42, "speed_km_per_s": 4.2, "lifetime_ps": 87, "percent_of_heat": 2.6}, {"branch": 3, "at": "q = (1/15, 0, 0)", "equivalent_wavevectors": 2, "frequency_cm-1": 26, "speed_km_per_s": 4.6, "lifetime_ps": 210, "percent_of_heat": 2.6}, {"branch": 3, "at": "q = (0, 0, 1/11)", "equivalent_wavevectors": 2, "frequency_cm-1": 23, "speed_km_per_s": 4.2, "lifetime_ps": 260, "percent_of_heat": 2.5}, {"branch": 3, "at": "q = (0, 1/3, 1/11)", "equivalent_wavevectors": 4, "frequency_cm-1": 38, "speed_km_per_s": 4.7, "lifetime_ps": 98, "percent_of_heat": 2.1}, {"branch": 1, "at": "q = (1/15, 1/3, 1/11)", "equivalent_wavevectors": 8, "frequency_cm-1": 18, "speed_km_per_s": 2.1, "lifetime_ps": 240, "percent_of_heat": 1.9}, {"branch": 3, "at": "q = (1/15, 0, 1/11)", "equivalent_wavevectors": 4, "frequency_cm-1": 37, "speed_km_per_s": 4.7, "lifetime_ps": 81, "percent_of_heat": 1.8}], "heat_capacity_weighted_anharmonic_linewidth_percent_of_frequency": 1.2, "cubic_forces_at_classical_thermal_displacements_percent_of_harmonic": 22, "four_phonon_percent_of_heat_carrying_phonons_scattering": 14, "tunnelling_percent_of_conductivity": 2}, "structure": {"cell": {"a": 3.992, "b": 19.918, "c": 5.66}, "sites": [["Zn", "4d", 0, 0.2011, 0], ["Zn", "4d", 0, 0.4024, 0.0028], ["Mn", "2a", 0, 0, 0.0317], ["Se", "4d", 0, 0.1, 0.7536], ["Se", "4d", 0, 0.3017, 0.7516], ["S", "2b", 0, 0.5, 0.7696]], "relaxed_in": "r²SCAN", "starting_structure": "a calculated one, made by putting other elements into a structure from the Materials Project or the Crystallography Open Database and relaxing it with the learned potential PET-OMat"}, "ground_state": {"method": "r²SCAN", "program": "dft", "energy_above_hull_meV_per_atom": 13, "magnetic_order": "antiferromagnetic"}, "notes_on_the_results": {"notes": ["The forces are those of the antiferromagnetic state that was calculated, at 0 K. Its spins then have less symmetry than the crystal, so the fit averages the force constants over their domains, and misses the harmonic forces by 0.9%. Heat that the spins carry is left out, and so is their scattering of phonons. That scattering would lower the lattice's part, above all where the spins are disordered. In our test at 300 K, MnF₂, MnO and MnTe, and NiO and Fe₂O₃ with a U, came out at 0.7 to 1.4 times their measured conductivities, but Cr₂O₃ at 3.4 times.", "The conductivity would be 18% higher without four-phonon scattering, and 1% lower in the relaxation-time approximation.", "Our own correction for the longest sound waves, which phono3py's mesh samples poorly, gives 13% of the conductivity.", "The grains' walls are taken to scatter every phonon. The conductivity in grains includes 0.21 W/(m K) of tunnelling, which was calculated again with the walls' scattering added to the modes' widths. The values by axis within one grain include tunnelling.", "By the fitted force constants, the lowest optical mode at Γ is 51 cm⁻¹, moving the atoms mostly along a, with 50% of its kinetic energy on Se (37% on Se1 and 13% on Se2) and 50% on Zn (36% on Zn2 and 13% on Zn1); and the lowest mode of the waves that double the cell, at the zone-boundary point q = (0, 0, 1) ≡ (0, 1, 0), is 27 cm⁻¹, moving the atoms mostly along a, with 54% of its kinetic energy on Se (36% on Se2 and 17% on Se1) and 46% on Zn (32% on Zn1 and 15% on Zn2). Under 40 cm⁻¹ the fit can be off by tens of cm⁻¹, and can hide a weak instability. A mode can be low because its atoms are heavy, so these shares needn't show which atom is held most loosely.", "A separate calculation of its harmonic spectrum, by frozen waves, found no imaginary mode at its own wavevectors.", "The remaining notes are on the crystal's structure and ground state.", "Without a U, the gap in r²SCAN of a compound with moments on an open d shell can be several times too narrow."]}, "run_times": {"this_property": ["Drawing of randomly displaced supercells: 1 s on 4 vCPUs (AMD EPYC).", "r²SCAN single point, 74 runs (spin-polarised): from 20 s (60 atoms, 6 k-points) to 3.0 min (100 atoms, 9 k-points) on 16 vCPUs, summing to 68 min.", "PBEsol+U single point (20 atoms, 24 k-points, spin-polarised): 24 s on 4 vCPUs (AMD EPYC).", "PBEsol+U single point (20 atoms, 100 k-points, spin-polarised): 21 s on 16 vCPUs (AMD EPYC).", "PBEsol+U relaxation (20 atoms, 24 k-points, spin-polarised, 5 steps): 16 s on 16 vCPUs (AMD EPYC).", "PBEsol+U single point with band energies, 2 runs (20 atoms, 100 k-points, spin-polarised): 26 s (bands at 16 k-points) and 42 s (bands at 57 k-points) on 16 vCPUs (AMD EPYC).", "PBEsol+U DFPT permittivity and Born charges with their ground state (20 atoms, 36 k-points, 243-point k-mesh for the density and further k-points of its own for the field's response, spin-polarised): 2.9 min on 32 vCPUs (AMD EPYC).", "phono3py and FourPhonon, phonon Boltzmann transport with three-phonon scattering and randomly sampled four-phonon processes, after a fit of force constants to given forces (10 atoms, 990 three-phonon q-points): 3.9 min on 16 vCPUs (AMD EPYC).", "Together these used 21 vCPU-hours."]}}